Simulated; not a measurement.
{"step": "CO2* → CO* + O*", "face": "Al₃Sc(111)", "about": "Part of a network of reactions for the thermal atomic layer deposition of Al3Sc on itself. The slab was cut from the crystal at rev-vdW-DF2's lattice (a = 4.094 Å), and is 7.3 Å thick, with its lowest 50% of atoms held and Al and Sc outermost. In rev-vdW-DF2 it had the lowest surface energy of 9 endings of 5 low-index faces that aren't polar, each in its smallest cell, at chemical potentials midway between those of the film's equilibria with its two neighbouring solids. In rev-vdW-DF2's tests of this slab with Cl, CO and an adatom, a finer k-mesh than the energies' moved an energy of adsorption by up to 0.03 eV (2.3%), a wider cell (where the site was the same) by 0.04 eV (2.8%), and more held layers by 0.11 eV (7.6%), where the percentages are of those energies' mean size.", "method": "Plane-wave PAW DFT in our DFT code. rev-vdW-DF2 made the structures and vibrations, from starts that learned potentials proposed, and r²SCAN+rVV10, optB88-vdW and RPBE are single points on those structures. optB88-vdW is close kin to rev-vdW-DF2, so their agreement shows little, and RPBE has no dispersion, so it binds large fragments too weakly. A star marks what is adsorbed. Each fragment is alone in its cell on a clean face, where a film that grows is crowded and rough. Energies are electronic, with no zero-point energy unless they say so. The slab is Al48Sc16, with its lowest 32 atoms held, in a cell of 1.16 nm² by 22.5 Å, with a dipole correction. Its k-mesh is 2×2 shifted for structures and 3×3 shifted for energies, which are extrapolated from a Gaussian smearing of 0.2 eV. Each energy had a search for lower electronic states. rev-vdW-DF2's also tested for a magnet, and the other methods have spin only where it found one. Wavenumbers are with the slab held still, so by the reduced mass the stretch of a bond to one of its atoms is too low, by up to about half where that atom is much the lighter. Reactants and products are each at their lowest found, and apart, from runs that aren't among those timed here. Free molecules and solids were relaxed in rev-vdW-DF2 too, in cells and meshes of their own, and each method has one cutoff for them and the slab. Atoms count as bonded within 1.22 times the sum of their covalent radii plus 0.1 Å, and hollows of different stacking aren't told apart.", "search": "The learned potential PET-MAD began 18 scans and 40 guesses with the bonds half made, and refined the lowest, which it also tried at 24 other places. Another learned potential climbed from 32 copies of the lowest tops. DFT tried 3 of the lowest paths, and a lower one may exist. Moves between sites and conformers are taken to be faster than the step. One calculator jumped between all these structures, which is the likely cause of any warning on its trajectory's energy.", "known_errors": ["Against 15 barriers of small molecules on Ru, Rh, Ir and NiAl, derived from measurements (three are those of functionals that match molecular beams, one of them RPBE), the mean absolute error was 0.41 eV (46% of the mean size) in rev-vdW-DF2, 0.50 (55%) in r²SCAN+rVV10, 0.35 (39%) in optB88-vdW and 0.16 (18%) in RPBE. On average rev-vdW-DF2 put the 7 from the gas 0.56 eV (77%) too low, the 5 splittings on the surface 0.29 eV (31%) too low and the 3 recombinations 0.28 eV (22%) too high. In rev-vdW-DF2, 29 differences between them of over 0.2 eV (0.87 on average) were 58% off, and 86% had the right sign. So rev-vdW-DF2 missed our pass mark (0.2 eV and 25%, with differences under 50% off and 85% right in sign). RPBE met it. Trends between faces are barely tested. No measured case had a halogen, a precursor or a large ligand, or was on Mo or a silicide.", "A random 162 steps were searched again on PET-MAD alone, about three times as hard and from another seed. In rev-vdW-DF2 its top was over 0.1 eV lower (about 14% of a typical barrier) in 24, and that much higher in 11. Only 10 of the lower ones were converged saddles that lead to the products, and those were at most 0.5 eV lower.", "As a test of the program alone, VASP made r²SCAN+rVV10 single points on the same structures for 1099 steps of smaller fragments without spin. Its barriers differed from our DFT code's by a mean 0.004 eV (0.6% of their mean size), and by at most 0.03."], "outcome": "The top is a saddle that was converged on DFT's forces, with a negative curvature along its mode. DFT relaxations from its two sides gave the structures before and after it. Those could stop at 0.05 eV/Å, so either may be a shelf and no true minimum.", "top_above_the_reactants_eV": {"rev-vdW-DF2": 0.34, "r²SCAN+rVV10": 0.37, "optB88-vdW": 0.32, "RPBE": 0.06, "range": "0.31 eV, 114% of their mean size (0.05 eV without RPBE)"}, "top_above_the_free_molecule_eV": {"rev-vdW-DF2": -0.89, "r²SCAN+rVV10": -0.95, "optB88-vdW": -1.03, "RPBE": -0.13, "range": "0.90 eV, 120% of their mean size (0.14 eV without RPBE)", "signs": "agree"}, "reaction_energy_eV": {"rev-vdW-DF2": -1.36, "r²SCAN+rVV10": -1.35, "optB88-vdW": -1.43, "RPBE": -1.64, "range": "0.29 eV, 20% of their mean size (0.08 eV without RPBE)", "signs": "agree"}, "rates": {"about": "By transition-state theory, at kT/h over the highest in free energy of the top and the two sides, with no tunnelling, diffusion or count of equivalent paths. Where two fragments meet, a constant is per site, and is to be multiplied by both coverages. The adsorbate's atoms vibrate harmonically on a rigid slab, with imaginary modes and those under 50 cm⁻¹ raised to that, which understates the entropy of what is loosely bound.", "°C": [200, 300, 400], "forward": {"rev-vdW-DF2_zero_point_change_to_the_top_eV": -0.05, "rev-vdW-DF2_prefactor_over_the_top_at_300_°C_per_s": "6.2e+13", "log10_rate_constant_per_s": {"rev-vdW-DF2": [10.6, 11.2, 11.7], "r²SCAN+rVV10": [10.3, 11.0, 11.5], "optB88-vdW": [10.8, 11.4, 11.9], "RPBE": [13.0, 13.1, 13.1], "range": [2.7, 2.1, 1.6], "range_without_RPBE": [0.5, 0.4, 0.4]}}, "backward": {"rev-vdW-DF2_zero_point_change_to_the_top_eV": -0.01, "rev-vdW-DF2_prefactor_over_the_top_at_300_°C_per_s": "2.0e+12", "log10_rate_constant_per_s": {"rev-vdW-DF2": [-5.7, -2.5, -0.3], "r²SCAN+rVV10": [-5.8, -2.7, -0.4], "optB88-vdW": [-6.2, -3.0, -0.7], "RPBE": [-6.2, -3.1, -0.9], "range": [0.5, 0.6, 0.6], "range_without_RPBE": [0.5, 0.5, 0.4]}}, "from_the_gas": {"about": "Of an ideal gas that is trapped at every collision, and then either leaves or takes this step, on 15 sites a nm².", "collisions_per_site_and_s_at_10_Pa": [12000.0, 11000.0, 10000.0], "log10_chance_per_collision": {"rev-vdW-DF2": [0.0, 0.0, 0.0], "r²SCAN+rVV10": [0.0, 0.0, 0.0], "optB88-vdW": [0.0, 0.0, 0.0], "RPBE": [-2.0, -2.2, -2.3], "range": [2.0, 2.2, 2.3], "range_without_RPBE": [0.0, 0.0, 0.0]}}}, "in_rev-vdW-DF2": {"apart": {"CO2*": "O to 1 Al and 1 Sc (×2); C to 1 Al and 1 Sc", "CO*": "C to 1 Sc", "O*": "O to 2 Al and 1 Sc"}, "along_the_path": {"before": {"eV_against_the_top_on_the_structures_mesh": -0.03, "parting_O1–C2_Å": 1.46, "bonded": "O to 1 Al and 1 Sc; C to 1 Al and 1 Sc"}, "top": {"eV_against_the_top_on_the_structures_mesh": 0.0, "parting_O1–C2_Å": 1.67, "bonded": "O to 1 Al and 1 Sc; C to 1 Al and 1 Sc"}, "after": {"eV_against_the_top_on_the_structures_mesh": -1.08, "parting_O1–C2_Å": 2.86, "bonded": "O to 2 Al and 1 Sc; C to 2 Al"}}, "at_the_top": {"bonds_to_the_slab_Å": {"O1–Al(s)": [1.82], "O1–Sc(s)": [2.06], "C2–Al(s)": [2.03], "C2–Sc(s)": [2.77]}, "own_bonds_Å": {"O1–C2": 1.67, "C2–O3": 1.18}, "bader_charge_e": -1.76, "bader_charges_e": {"O1": -1.3, "C2": 0.65, "O3": -1.11}, "work_function_eV": {"clean": 4.43, "with_it": 4.86}, "d_band_centre_of_the_bonded_atoms_when_clean_eV": 1.95, "largest_move_of_a_slab_atom_Å": 0.23, "wavenumbers_cm-1": "263i 65 143 230 334 370 442 650 1800", "structure_Å": "O1 0.00 0.00 1.21; C2 -1.53 0.43 1.71; O3 -1.72 0.28 2.87; Sc(s) -0.64 -1.44 -0.13; Al(s) 0.86 1.14 0.08; Al(s) -2.33 1.12 -0.02"}}, "notes": ["No barrier was sought between the gas and its adsorbed state."], "run_times": ["a search for a fragment's poses with the learned potential PET-MAD (67 atoms): 384 s on 16 vCPUs (Intel Xeon).", "a search for a step's saddles with the learned potential PET-MAD (67 atoms): 1,359 s on 16 vCPUs (Intel Xeon).", "rev-vdW-DF2 search for a saddle and its ends in our DFT code, with the learned potential PET-MAD choosing the steps, 2 runs (67 atoms): 532 to 698 s each on 16 vCPUs (Intel Xeon).", "rev-vdW-DF2 relaxation of a slab in our DFT code (64 atoms): 17 s on 16 vCPUs (AMD EPYC).", "rev-vdW-DF2 single point on a slab in our DFT code, with a search for lower electronic states, 3 runs (64 to 67 atoms): 12 to 202 s each on 16 vCPUs (AMD EPYC, Intel Xeon).", "r²SCAN+rVV10 single point on a slab in our DFT code, with a search for lower electronic states, 2 runs (64 to 67 atoms): 69 to 105 s each on 16 vCPUs (AMD EPYC, Intel Xeon).", "optB88-vdW single point on a slab in our DFT code, with a search for lower electronic states, 2 runs (64 to 67 atoms): 28 to 29 s each on 16 vCPUs (AMD EPYC).", "RPBE single point on a slab in our DFT code, with a search for lower electronic states, 2 runs (64 to 67 atoms): 25 to 28 s each on 16 vCPUs (AMD EPYC, Intel Xeon).", "searches for saddles and their ends with a learned potential, and not DFT (67 atoms): 9 s on one shared H100.", "rev-vdW-DF2 force constants of an adsorbate by finite differences in our DFT code (67 atoms): 226 s on 16 vCPUs (Intel Xeon)."]}